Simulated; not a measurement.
{"formula": "CsEuBrCl2", "space_group": "P4/mbm", "property": "Mössbauer parameters", "of": {"nucleus": "151Eu"}, "method": {"name": "r²SCAN+rVV10", "program": "dft", "known_error": "In our tests its isomer shifts missed 26 measured ones by 1.3 mm/s on average, of a range of 14."}, "notes": ["The parameters are for atoms at rest. Velocities are for the γ ray of 21.54 keV. The coupling is eQVzz, for the ground level's tabulated quadrupole moment Q of +903 mb (Stone, IAEA, INDC(NDS)-0833, 2021).", "The isomer shift is against EuF₃, from the density at the nucleus by a straight line that is fitted to the measured shifts of 26 sites. It spreads the shifts of Eu(II) about half as widely again as they are measured. For Eu(III) it has held only in oxides and a fluoride. Beside Cl and Br, r²SCAN left that ion partly divalent, and its shift 4 mm/s too low. We haven't compared this nucleus's calculated couplings with measured ones.", "Spin–orbit coupling is left out, which can move the gradients at and beside Eu. In our tests it moved some heavy elements' by next to nothing, and Bi's in Bi₂Se₃ by over half.", "The gradients are those of the magnetic state, whose order, uneven filling of the orbitals or slight distortion can give a site a gradient or an asymmetry that the structure's symmetry forbids.", "The remaining notes are on the crystal's structure and ground state.", "r²SCAN can make the volume of a compound of divalent Eu 5% too small.", "r²SCAN puts europium's filled 4f states too high, so the real gap may be much wider than r²SCAN's.", "r²SCAN+rVV10 can choose the wrong magnetic order, or give one to a crystal that really has none."], "values": {"sites": {"Eu": {"isomer_shift_mm_per_s": -13.5, "quadrupole_coupling_mm_per_s": 8.92, "Vzz_1e21_V_per_m2": 7.1, "asymmetry": 0, "Vzz_axis": "along c (towards a neighbouring Br)"}}}, "structure": {"cell": {"a": 7.677, "c": 5.976}, "sites": [["Cs", "2c", 0, 0.5, 0.5], ["Eu", "2a", 0, 0, 0], ["Br", "2b", 0, 0, 0.5], ["Cl", "4g", 0.1799, 0.6799, 0]], "relaxed_in": "r²SCAN+rVV10", "starting_structure": "a calculated one, made by putting other elements into a structure from the Materials Project or the Crystallography Open Database and relaxing it with the learned potential PET-OMat"}, "ground_state": {"method": "r²SCAN+rVV10", "program": "dft", "energy_above_hull_meV_per_atom": 24, "magnetic_order": "ferromagnetic"}, "notes_on_the_results": {"notes": ["No hyperfine field is given, since in our tests at Eu and Gd its contact part was 3 to 8 times the whole measured field."]}, "run_times": {"this_property": ["r²SCAN+rVV10 single point with electric field gradients (10 atoms, 128 k-points, spin-polarised): 62 s on 4 vCPUs (AMD EPYC)."]}}